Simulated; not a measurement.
{"film": "amorphous In–Ga–Zn oxide (In:Ga:Zn = 2:3:1)", "defect": "an oxygen vacancy", "method": "Plane-wave PAW DFT in VASP 6.6.1, with the potentials In_d, Ga_d_GW, Zn, O and H, at 450 eV, in a periodic amorphous cell of about 72 metal atoms, made self-consistent at the one k-point (¼, ¼, ¼). Each run begins with a rough one in PBEsol, which in a charged cell gives a BRMIX warning, as it starts from neutral atoms. Every run is a single point at a structure that r²SCAN relaxed in our DFT code, in a cell that a learned potential had quenched. A defect's structure is a minimum from a search about one site. It needn't be the lowest there, nor its charge the stable one. The cell has one defect for about 100 O, and a uniform background cancels any charge. Its O are matched to the perfect film's by the least movement, which also names any vacant site, and a distance from the defect is from the nearest of that site and its H. The O K edge is the absorption of X-rays by one O's 1s electron, in the dipole approximation, as the mean of three polarisations. The cell is made self-consistent, without spin, with a whole 1s electron or half of one taken from that O and from the cell, in the meta-GGA r²SCAN or LAK. With that density held, the empty levels are found at four special k-points. A line's energy is its level, plus the cost in total energy of the whole hole in the same functional, plus one constant for each method, which puts crystalline ZnO's highest peak at 537.6 eV, the median of seven published spectra, which span 1.1 eV. Lines are Gaussians, 1 eV wide at half height, and there are no vibrations or excitations of a second electron. Everything is for 528 to 548 eV. The edge is where the cross-section first reaches 0.25 Mb, the mean energy is weighted by it, and a peak is a maximum that stands out by 3% of the highest. An initial-state shift is the depth of r²SCAN's 1s level with no hole, less the mean in the perfect cell. For that, the levels of the half of the atoms that lie furthest from the defect are aligned with the perfect cell's. The O is the hydroxyl's, or at a vacancy the one within 4 Å whose level the vacancy changes most, up or down. It's compared with the O at the same site of the perfect film. A film's spectrum would be the mean over all its O. The initial-state shifts aren't corrected for the charged defect's periodic images or background. In, Ga and Zn count as bonded to O within 2.65, 2.35 and 2.5 Å, and to H within 2.45, 2.2 and 2.25, and H to O within 1.3.", "film's_making": "The film is modelled by 8 cubic, periodic and stoichiometric cells of 174 atoms, with no surface and no hydrogen of their own. A learned potential cooled each from a melt, at 10 K/ps from 1,900 to 700 K, at no pressure. r²SCAN relaxed the cells to zero pressure, though a cube keeps a shear stress of about 1 GPa, and aged them: it put a vacancy (neutral, and +2) or a proton at each O, or a hydride beside each metal atom, relaxed, undid that and relaxed again, and kept any form that was over 0.04 eV lower with no O–O or metal–metal bond. A wider search can still find lower ones. A sputtered or ALD film isn't made so, and its structure may differ.", "known_errors": "At three sites in r²SCAN with a whole hole, a 3×3×3 mesh in place of the four k-points changed the cross-section by 1% on average, and moved the edge and peaks by at most 0.1 eV, though a faint peak can come or go. No larger cell was tried, and no second code has repeated a spectrum.", "lab_check": "Six measured peaks of crystalline β-Ga₂O₃, In₂O₃ and Mg(OH)₂ were compared with our nearest ones. On the scale that we had fixed beforehand, from the highest peaks of ZnO and MgO, r²SCAN's with a whole hole were 1.0 eV off on average, or 30% of the peaks' spacing, which misses our bar of 15%. That matched different peaks of MgO, so after seeing the spectra we set the scale here on ZnO alone. On it the miss is 0.5 eV (15%) with a whole hole in either functional, which is no fresh test. Half a hole does as well on the oxides, but gives no separate first peak in the hydroxide. The heights weren't checked, and we found no measured spectrum of a film like these or of a defect.", "series": "O K edges: oxygen vacancies in amorphous In–Ga–Zn oxide (In:Ga:Zn = 2:3:1)", "cell": {"name": "cell 8, site 164", "atoms_with_no_defect": "In24 Ga36 Zn12 O102", "side_Å": 12.92, "film's_density_g/cm³": 5.81}, "charge": "+2", "metals_about_the_vacant_site_in_the_perfect_film": "InGa2", "atoms_within_4_Å_of_the_defect_or_described_below,_by_their_numbers_in_this_cell,_xyz_in_Å": "the vacant site: 0.00 0.00 0.00; O 115: 0.41 0.31 -1.35; In 17: 1.53 1.15 0.33; O 142: -0.12 1.77 1.54; O 116: -2.03 -0.69 1.02; Ga 57: -1.80 1.12 1.33; Ga 40: -0.37 -1.13 -2.28; O 138: -1.22 -2.32 -1.18; Ga 53: 0.12 1.91 -2.25; O 91: 1.64 -2.14 1.52; O 141: 0.93 2.86 -0.89; Ga 30: -2.75 -1.69 -0.43; O 89: 2.69 0.44 2.01; O 87: 1.17 -1.94 -2.75; O 162: -2.89 2.11 0.27; O 92: -1.60 2.45 -2.21; O 107: 3.48 1.19 -0.54; In 7: 0.83 -1.60 3.30; O 118: -3.56 -0.35 -1.38; O 154: -1.55 -0.33 -3.58", "O": "atom 154", "is": "the most changed O within 4 Å", "neighbours_(and_how_many_O_each_metal_has)": "Ga at 1.93 Å (4 O), In at 2.22 Å (6 O), Zn at 2.22 Å (4 O), In at 2.34 Å (6 O)", "from_the_defect_Å": 3.91, "in_the_perfect_film": "Zn at 1.98 Å (4 O), In at 2.11 Å (5 O), In at 2.11 Å (6 O)", "moved_from_there_Å": 0.47, "initial-state_shift_in_r²SCAN_eV": 0.6, "of_which_the_change_from_the_perfect_film_eV": 1.19, "absorption_in_the_perfect_film": {"cross-section_in_Mb_at_every_0.5_eV_from_528_eV": {"r²SCAN, whole hole": "0.00 0.00 0.00 0.00 0.02 0.07 0.20 0.49 0.88 0.93 0.73 0.63 0.61 0.63 0.67 0.71 0.74 0.69 0.68 0.71 0.69 0.60 0.51 0.52 0.55 0.53 0.43 0.36 0.34 0.33 0.32 0.35 0.38 0.37 0.35 0.34 0.36 0.35 0.35 0.34 0.35", "r²SCAN, half a hole": "0.00 0.00 0.00 0.01 0.05 0.11 0.23 0.46 0.81 1.00 0.88 0.73 0.65 0.64 0.72 0.86 0.88 0.85 0.88 0.90 0.85 0.71 0.63 0.66 0.74 0.68 0.54 0.47 0.44 0.39 0.40 0.43 0.43 0.41 0.39 0.40 0.40 0.40 0.38 0.39 0.41", "LAK, whole hole": "0.00 0.00 0.00 0.00 0.02 0.08 0.21 0.52 0.89 0.90 0.71 0.63 0.63 0.65 0.68 0.71 0.73 0.66 0.64 0.67 0.65 0.58 0.50 0.50 0.53 0.51 0.42 0.36 0.34 0.32 0.32 0.35 0.36 0.35 0.34 0.34 0.35 0.35 0.35 0.34 0.35"}, "peaks_in_eV_(and_Mb)": {"r²SCAN, whole hole": "532.3 (0.97), 535.9 (0.74), 537.6 (0.71), 540.1 (0.56), 544.0 (0.38)", "r²SCAN, half a hole": "532.5 (1.00), 535.8 (0.88), 537.5 (0.90), 540.1 (0.74), 543.9 (0.43)", "LAK, whole hole": "532.2 (0.95), 535.8 (0.74), 537.6 (0.67), 540.1 (0.54)"}, "edge_eV": {"r²SCAN, whole hole": 531.13, "r²SCAN, half a hole": 531.05, "LAK, whole hole": 531.09}, "mean_energy_eV": {"r²SCAN, whole hole": 538.15, "r²SCAN, half a hole": 538.27, "LAK, whole hole": 538.09}}, "absorption_with_the_defect": {"cross-section_in_Mb_at_every_0.5_eV_from_528_eV": {"r²SCAN, whole hole": "0.00 0.00 0.00 0.00 0.00 0.00 0.02 0.06 0.21 0.59 1.10 1.27 1.15 1.05 0.99 0.95 0.87 0.83 0.83 0.77 0.68 0.58 0.48 0.42 0.38 0.35 0.35 0.33 0.32 0.31 0.30 0.31 0.31 0.28 0.26 0.24 0.23 0.25 0.28 0.30 0.33", "r²SCAN, half a hole": "0.00 0.00 0.00 0.00 0.00 0.01 0.04 0.11 0.27 0.60 0.99 1.10 1.05 1.07 1.14 1.17 1.13 1.14 1.14 1.07 0.95 0.79 0.68 0.58 0.50 0.48 0.45 0.42 0.41 0.38 0.38 0.37 0.36 0.32 0.29 0.27 0.27 0.29 0.31 0.33 0.36", "LAK, whole hole": "0.00 0.00 0.00 0.00 0.00 0.00 0.02 0.07 0.23 0.63 1.11 1.25 1.13 1.05 0.99 0.94 0.85 0.81 0.79 0.72 0.62 0.53 0.45 0.40 0.36 0.34 0.33 0.32 0.31 0.32 0.31 0.30 0.30 0.27 0.25 0.23 0.23 0.25 0.28 0.30 0.33"}, "peaks_in_eV_(and_Mb)": {"r²SCAN, whole hole": "533.4 (1.27)", "r²SCAN, half a hole": "533.4 (1.10), 535.3 (1.17)", "LAK, whole hole": "533.4 (1.26)"}, "edge_eV": {"r²SCAN, whole hole": 532.08, "r²SCAN, half a hole": 531.95, "LAK, whole hole": 532.03}, "mean_energy_eV": {"r²SCAN, whole hole": 537.75, "r²SCAN, half a hole": 537.96, "LAK, whole hole": 537.71}}, "change_from_the_perfect_film_eV": {"edge": {"r²SCAN, whole hole": 0.96, "r²SCAN, half a hole": 0.9, "LAK, whole hole": 0.95}, "mean energy": {"r²SCAN, whole hole": -0.41, "r²SCAN, half a hole": -0.31, "LAK, whole hole": -0.39}}, "run_times": ["r²SCAN ground state, with core levels and field gradients, in VASP, 2 runs (173 to 174 atoms): 685 to 898 s each on 16 vCPUs (AMD EPYC, Intel Xeon).", "r²SCAN single point with a core hole, and its absorption at that density, in VASP, 2 runs (173 to 174 atoms): 2,482 to 3,157 s each on 16 vCPUs (AMD EPYC).", "r²SCAN single point with half a core hole, and its absorption at that density, in VASP, 2 runs (173 to 174 atoms): 2,017 to 2,650 s each on 16 vCPUs (AMD EPYC, Intel Xeon).", "LAK single point with a core hole, and its absorption at that density, in VASP, 2 runs (173 to 174 atoms): 1,865 to 3,153 s each on 16 vCPUs (AMD EPYC).", "LAK ground state, with core levels and field gradients, in VASP, 2 runs (173 to 174 atoms): 746 to 956 s each on 16 vCPUs (AMD EPYC)."]}